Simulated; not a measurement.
{"material": "amorphous SiO₂/largely crystalline HfO₂ with an oxide layer of 75% Po and 25% Ra", "family": "dipole layers between amorphous silica and largely crystalline hafnia", "design": {"dopant": "Ra", "codopant": "Po", "share": 75}, "added_cations_1e14_per_cm2": {"Po": 5.44, "Ra": 1.81}, "method": "Learned potentials made this structure. NEP89 quenched the two films, and PET-MAD relaxed them, and then, with every mass set to 25 u, melted the middle of the stack at 5000 K, held it at 3200 K for 4.5 ps, cooled it to 1400 K in 9 ps and then to 100 K, and relaxed it. r²SCAN at 500 eV (PAW, Γ point, dipole correction) then relaxed it for up to 12 steps, towards 0.12 eV/Å. Atoms tagged 0 stayed where the potentials put them, and those tagged 2 moved as one body. The undoped stacks' and crystalline oxides' values were calculated beforehand in the DFT code, with the same PAW files. A threshold shift is the vacuum step of a blank, which is the same stack with a layer of HfO₂, less this stack's.", "check_against_measurements": "This method missed its check: for six elements, differences between mean shifts were 0.32 V off, where 0.25 was allowed and predicting no change gives 0.44. That supports a large change's direction, and not its size. The other quantities are unchecked. No measured shift was compared for Po. No measured shift was compared for Ra.", "limits": "There is no silicon channel, gate metal or fixed charge, and the layer was put at the interface by hand. The potentials have no explicit long-range electrostatics. PET-MAD's energies favour large dipoles more than r²SCAN's do, so it probably exaggerates differences between layers. The slab's free faces can set its gap. The melt's height is fixed by an assumed volume for each oxide, which the added thickness mostly repeats.", "note": "This is one small glass. Its step scatters from glass to glass by 0.6 to 1.2 V, depending on the layer, so only the mean of many is a prediction. A state's shares are as the DFT code divides it among the atoms, and another division would give other shares.", "zero_of_the_shifts": "The blank only adds HfO₂ to HfO₂, which should shift nothing, yet its vacuum step lies 0.26 ± 0.05 V from that of the stack with no layer, for an unknown cause. So the zero of these shifts is unsure by about that much, and those from the blank were mostly more negative than the measured ones.", "threshold_shift_of_all_cells_V": {"mean": -1.266, "standard_error": 0.074, "cells": 126, "mean_from_the_stack_with_no_layer": -0.997}, "r2SCAN": {"vacuum_step_hafnia_less_silica_eV": -0.509, "slab_gap_eV": 2.862, "highest_filled_state_shares": {"O": 0.95, "Si": 0.0, "Hf": 0.04, "Po": 0.0, "Ra": 0.0}, "lowest_empty_state_shares": {"O": 0.48, "Si": 0.01, "Hf": 0.02, "Po": 0.48, "Ra": 0.01}, "threshold_shift_V": -0.239, "largest_force_left_eV_per_angstrom": 0.341, "dopants": {"Po": {"effective_coordination_number": 3.81, "oxygen_bond_angstrom": 2.08, "share_of_its_oxygens_on_Si": 0.47, "share_of_its_oxygens_on_Hf": 0.21}, "Ra": {"effective_coordination_number": 7.16, "oxygen_bond_angstrom": 2.845, "share_of_its_oxygens_on_Si": 0.15, "share_of_its_oxygens_on_Hf": 0.77}}, "Si_O_Si_bridges": 42, "oxygens_on_one_Si": 12, "O_O_bonds": 0}, "structure_from_the_learned_potentials": {"cell_angstrom": [10.5, 10.5, 30.0], "elements": "O Si Si O Si Si O O O O O O O O Si Si O Si O O Si O Si O O O O O O O O O Si Si Si Si O Si O O O O O O O O O Si Si Si O O Si O Si Si Si O O Si O Si O O O O O O O O Si O O O O Hf O Hf Hf O O Hf O O Hf O O O O O O O O O Hf O O O O Hf Hf O Hf Hf Hf O O Hf O Hf O O Hf Hf Hf O Hf O Hf Hf O Hf O O O O O O O O O O O O Hf O O Hf O O Hf Hf O O Po O Po O O Po O O O O Ra O Ra O O O Po Po O O Po O", "tags": "0011110101001001111010101000011110000011100111111000010001011110000010012121122121112112222211121212122112222122222112121111111221211112222112121111111111111111111111", "positions_angstrom": [[3.792, 8.636, 7.854], [7.759, 6.128, 6.121], [9.851, 2.196, 9.842], [6.42, 0.266, 10.152], [0.505, 8.273, 9.224], [4.312, 9.339, 11.247], [2.529, 9.743, 5.924], [4.037, 5.006, 10.047], [0.84, 8.974, 7.728], [9.705, 7.375, 9.007], [9.82, 1.981, 8.256], [0.315, 0.647, 6.236], [1.734, 7.394, 9.935], [5.934, 2.507, 5.83], [5.158, 8.145, 8.595], [6.844, 0.14, 11.701], [8.321, 2.138, 10.282], [3.201, 1.095, 9.272], [1.872, 6.182, 15.588], [5.305, 6.587, 8.212], [5.428, 1.498, 16.131], [7.894, 6.068, 7.732], [7.28, 2.775, 11.34], [7.062, 10.428, 5.784], [6.042, 2.864, 10.254], [6.581, 5.103, 5.672], [7.075, 1.338, 7.982], [5.059, 8.904, 5.547], [7.426, 7.683, 5.712], [9.398, 6.097, 15.429], [5.017, 8.334, 10.181], [6.906, 1.61, 12.411], [9.406, 4.663, 11.331], [0.003, 4.905, 6.259], [1.467, 10.311, 7.009], [2.9, 5.617, 6.054], [6.392, 8.9, 7.852], [5.436, 4.038, 6.138], [3.364, 2.78, 12.611], [4.667, 2.527, 17.106], [0.026, 1.02, 10.69], [0.161, 3.307, 6.106], [8.515, 2.015, 5.933], [8.093, 3.974, 12.089], [2.159, 0.996, 14.37], [10.408, 3.578, 10.536], [2.619, 2.429, 9.927], [0.474, 1.01, 14.252], [6.078, 1.55, 9.22], [7.073, 1.446, 6.364], [10.377, 5.223, 7.858], [4.625, 1.343, 8.562], [3.629, 8.592, 6.218], [8.6, 5.265, 10.058], [6.535, 8.962, 6.213], [9.963, 1.967, 6.636], [4.356, 5.309, 8.477], [0.029, 2.497, 13.938], [9.2, 5.596, 5.538], [3.198, 2.282, 14.17], [3.442, 10.446, 10.416], [9.972, 10.284, 11.569], [0.082, 9.089, 10.629], [1.372, 5.433, 5.586], [4.016, 4.548, 5.466], [2.956, 5.472, 7.679], [5.168, 4.098, 7.753], [2.117, 0.875, 8.083], [3.956, 7.947, 16.848], [3.246, 7.139, 5.646], [9.157, 5.873, 8.711], [0.142, 10.377, 13.047], [4.249, 7.444, 24.534], [0.763, 3.865, 20.811], [0.752, 10.258, 24.489], [4.222, 2.542, 19.149], [7.844, 1.13, 20.723], [0.751, 3.639, 22.999], [4.252, 8.89, 23.012], [10.312, 5.665, 12.163], [6.003, 5.054, 22.517], [2.532, 5.368, 20.311], [7.734, 3.906, 20.926], [9.058, 9.408, 18.551], [4.25, 3.638, 23.001], [5.661, 7.985, 14.508], [5.026, 10.434, 16.415], [6.003, 10.304, 22.527], [0.75, 5.004, 24.474], [7.748, 10.258, 24.488], [7.753, 5.005, 24.474], [2.501, 5.052, 22.518], [9.42, 3.924, 18.966], [0.54, 1.238, 20.374], [8.657, 0.242, 16.839], [7.748, 2.2, 24.53], [4.29, 9.145, 20.892], [7.748, 7.445, 24.532], [7.085, 1.415, 16.232], [6.0, 6.3, 24.104], [4.252, 7.947, 19.172], [4.249, 2.198, 24.532], [0.751, 8.892, 23.014], [0.805, 2.761, 19.087], [7.676, 2.602, 19.376], [2.501, 2.524, 22.716], [9.501, 7.777, 22.722], [7.751, 8.891, 23.012], [9.499, 10.304, 22.532], [5.978, 5.326, 20.394], [6.0, 7.777, 22.721], [2.5, 10.305, 22.529], [9.5, 6.299, 24.104], [9.499, 1.057, 24.113], [2.5, 6.3, 24.104], [0.665, 9.258, 20.871], [9.534, 5.352, 20.437], [0.751, 2.2, 24.528], [9.506, 10.399, 20.374], [6.0, 1.053, 24.11], [6.884, 6.062, 16.041], [5.954, 0.022, 20.446], [8.973, 6.44, 18.256], [4.282, 3.903, 20.774], [4.269, 6.479, 20.709], [6.004, 9.192, 18.914], [6.146, 3.98, 18.881], [9.5, 2.525, 22.718], [4.255, 10.256, 24.486], [4.182, 1.123, 20.614], [4.252, 5.004, 24.474], [2.944, 6.46, 18.632], [6.051, 1.448, 18.999], [0.7, 6.349, 20.149], [2.388, 0.009, 20.347], [9.501, 5.052, 22.516], [5.999, 2.525, 22.717], [7.749, 3.639, 22.999], [2.501, 7.778, 22.722], [2.666, 9.226, 18.895], [7.595, 7.916, 19.128], [2.5, 1.055, 24.111], [7.772, 9.079, 20.839], [0.751, 7.444, 24.533], [8.639, 4.896, 16.954], [5.963, 6.693, 18.792], [0.831, 4.662, 14.779], [7.805, 6.458, 20.57], [0.142, 4.082, 16.676], [1.595, 7.372, 12.048], [8.358, 10.013, 11.794], [3.287, 8.606, 12.268], [10.209, 0.394, 15.606], [2.502, 3.932, 18.837], [4.228, 5.244, 16.548], [8.018, 8.845, 16.259], [0.91, 7.731, 17.668], [5.541, 9.825, 12.264], [4.705, 1.848, 14.665], [2.636, 3.536, 15.056], [2.565, 4.04, 11.162], [4.131, 9.067, 15.243], [2.766, 5.824, 12.533], [2.43, 1.486, 18.824], [7.678, 7.456, 14.85], [9.213, 1.487, 18.36]]}, "structure_after_r2SCAN": {"cell_angstrom": [10.5, 10.5, 30.0], "elements": "O Si Si O Si Si O O O O O O O O Si Si O Si O O Si O Si O O O O O O O O O Si Si Si Si O Si O O O O O O O O O Si Si Si O O Si O Si Si Si O O Si O Si O O O O O O O O Si O O O O Hf O Hf Hf O O Hf O O Hf O O O O O O O O O Hf O O O O Hf Hf O Hf Hf Hf O O Hf O Hf O O Hf Hf Hf O Hf O Hf Hf O Hf O O O O O O O O O O O O Hf O O Hf O O Hf Hf O O Po O Po O O Po O O O O Ra O Ra O O O Po Po O O Po O", "tags": "0011110101001001111010101000011110000011100111111000010001011110000010012121122121112112222211121212122112222122222112121111111221211112222112121111111111111111111111", "positions_angstrom": [[3.792, 8.636, 7.854], [7.759, 6.128, 6.121], [9.854, 2.189, 9.833], [6.43, 0.278, 10.134], [0.534, 8.24, 9.236], [4.295, 9.393, 11.224], [2.529, 9.743, 5.924], [4.107, 4.988, 10.033], [0.84, 8.974, 7.728], [9.716, 7.366, 8.987], [9.82, 1.981, 8.256], [0.315, 0.647, 6.236], [1.725, 7.379, 9.984], [5.934, 2.507, 5.83], [5.158, 8.145, 8.595], [6.85, 0.163, 11.681], [8.339, 2.121, 10.312], [3.185, 1.153, 9.263], [1.65, 6.773, 14.547], [5.305, 6.587, 8.212], [5.346, 1.766, 15.772], [7.894, 6.068, 7.732], [7.284, 2.789, 11.337], [7.062, 10.428, 5.784], [6.067, 2.876, 10.234], [6.581, 5.103, 5.672], [7.075, 1.338, 7.982], [5.059, 8.904, 5.547], [7.426, 7.683, 5.712], [9.362, 6.289, 15.003], [4.992, 8.369, 10.174], [6.914, 1.624, 12.402], [9.39, 4.649, 11.323], [0.003, 4.905, 6.259], [1.467, 10.311, 7.009], [2.9, 5.617, 6.054], [6.392, 8.9, 7.852], [5.436, 4.038, 6.138], [3.274, 3.028, 12.355], [4.584, 2.814, 16.721], [0.056, 0.991, 10.609], [0.161, 3.307, 6.106], [8.515, 2.015, 5.933], [8.07, 3.999, 12.083], [2.122, 1.269, 14.161], [10.383, 3.58, 10.509], [2.596, 2.522, 9.806], [0.452, 1.225, 13.987], [6.073, 1.561, 9.211], [7.073, 1.446, 6.364], [10.377, 5.223, 7.858], [4.625, 1.343, 8.562], [3.629, 8.592, 6.218], [8.592, 5.269, 10.055], [6.535, 8.962, 6.213], [9.963, 1.967, 6.636], [4.356, 5.309, 8.477], [0.001, 2.648, 13.448], [9.2, 5.596, 5.538], [3.119, 2.575, 13.924], [3.421, 10.524, 10.436], [9.978, 10.279, 11.505], [0.044, 9.062, 10.605], [1.372, 5.433, 5.586], [4.016, 4.548, 5.466], [2.956, 5.472, 7.679], [5.168, 4.098, 7.753], [2.117, 0.875, 8.083], [3.774, 8.239, 16.493], [3.246, 7.139, 5.646], [9.157, 5.873, 8.711], [0.188, 10.411, 12.952], [4.146, 7.713, 24.13], [0.678, 4.14, 20.394], [0.649, 10.527, 24.085], [4.067, 2.802, 18.746], [7.765, 1.398, 20.278], [0.648, 3.907, 22.595], [4.149, 9.159, 22.608], [10.332, 5.652, 12.116], [5.9, 5.322, 22.114], [2.42, 5.665, 19.904], [7.612, 4.187, 20.531], [8.916, 9.758, 18.132], [4.147, 3.906, 22.598], [5.531, 8.138, 14.305], [4.95, 10.701, 16.075], [5.9, 10.572, 22.124], [0.647, 5.273, 24.07], [7.646, 10.527, 24.085], [7.65, 5.274, 24.07], [2.398, 5.321, 22.114], [9.316, 4.27, 18.602], [0.363, 1.512, 19.842], [8.547, 0.543, 16.454], [7.645, 2.469, 24.126], [4.193, 9.424, 20.493], [7.645, 7.714, 24.129], [6.983, 1.693, 15.798], [5.897, 6.569, 23.7], [4.123, 8.234, 18.794], [4.146, 2.467, 24.128], [0.648, 9.161, 22.611], [0.703, 3.104, 18.64], [7.58, 2.906, 18.968], [2.398, 2.792, 22.313], [9.398, 8.046, 22.319], [7.648, 9.16, 22.609], [9.396, 10.573, 22.129], [5.886, 5.604, 19.982], [5.897, 8.046, 22.318], [2.397, 10.573, 22.126], [9.397, 6.568, 23.7], [9.396, 1.326, 23.71], [2.397, 6.569, 23.7], [0.566, 9.54, 20.475], [9.44, 5.664, 20.083], [0.648, 2.469, 24.125], [9.4, 10.638, 20.024], [5.897, 1.322, 23.707], [6.865, 6.3, 15.717], [5.842, 0.316, 20.048], [8.856, 6.79, 17.805], [4.236, 4.172, 20.334], [4.16, 6.751, 20.317], [5.9, 9.506, 18.504], [6.185, 4.356, 18.38], [9.397, 2.794, 22.315], [4.152, 10.525, 24.082], [4.043, 1.393, 20.2], [4.149, 5.273, 24.071], [2.812, 6.748, 18.239], [5.93, 1.784, 18.641], [0.592, 6.648, 19.778], [2.25, 0.297, 19.932], [9.398, 5.321, 22.113], [5.896, 2.794, 22.314], [7.646, 3.908, 22.596], [2.398, 8.047, 22.318], [2.548, 9.529, 18.5], [7.468, 8.21, 18.725], [2.398, 1.324, 23.708], [7.662, 9.345, 20.439], [0.648, 7.713, 24.129], [8.591, 5.191, 16.602], [5.84, 7.006, 18.396], [0.705, 4.919, 14.457], [7.705, 6.746, 20.149], [0.226, 4.55, 16.466], [1.639, 7.399, 12.174], [8.359, 10.023, 11.782], [3.283, 8.668, 12.266], [10.184, 0.726, 15.357], [2.423, 4.221, 18.432], [4.243, 5.563, 16.208], [7.983, 9.136, 15.707], [0.808, 8.038, 17.201], [5.521, 9.891, 12.233], [4.636, 2.108, 14.308], [2.571, 3.849, 14.776], [2.453, 4.206, 10.921], [4.052, 9.35, 14.938], [2.834, 5.853, 12.282], [2.304, 1.775, 18.395], [7.552, 7.667, 14.448], [9.042, 1.94, 17.789]]}, "run_times": ["melt and quench of 2 cells with the learned potential PET-MAD, 64 runs (166 atoms): 2,063 to 6,003 s each on 4 vCPUs (AMD EPYC, Intel Xeon).", "r²SCAN relaxation, 128 runs (166 atoms): 557 to 3,109 s each on 16 vCPUs (AMD EPYC, Intel Xeon).", "HSE06 single point, 4 runs (166 atoms): 847 to 1,569 s each on 16 vCPUs (AMD EPYC, Intel Xeon)."]}